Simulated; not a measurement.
{"title": "Further dissociation, on bare Ru(0001): first WF₆ dissociates at its bond to F; and in this step the fragment gives F to the face", "sort": "further dissociation", "process": "Steps of this sort occur in chemical vapour and atomic layer deposition. These molecules and this surface are one of many combinations that were calculated for comparison, and need not be a working process.", "equation": "WF₅* → WF₄* + F*", "notation": "A star marks what is bound to the surface.", "surface": "bare Ru(0001), carrying the product of WF₆ → WF₅* + F*. Its W atom is bonded to three Ru of the face's own", "molecules": ["WF₆, tungsten hexafluoride"], "series": [{"series": "on several surfaces: first WF₆ dissociates at its bond to F; and in this step the fragment gives F to the face", "what_changes": "the surface", "here": "bare Ru(0001)"}, {"series": "on bare Ru(0001): first WL₆ dissociates at its bond to L; and in this step the fragment gives L to the face", "what_changes": "the ligand L", "here": "F"}, {"series": "on bare Ru(0001): WF₆ loses one F after another, the first as it arrives from the gas", "what_changes": "the number of ligands already lost", "here": 1}], "method": {"slab": "The slab was cut from the bulk crystal, with 4 atomic layers. The lowest 2 are held at the bulk's places. The cell has r²SCAN+rVV10's own lattice constants. For this record DFT relaxed all but the 32 held atoms of the slab's 71 (Ru₆₄WF₆), in a periodic cell of 10.79 by 10.79 Å at 120° (1.01 nm²) that is 22.5 Å high.", "dft": "Plane-wave PAW DFT in our DFT code, with a cutoff of 570 eV (around which the plane waves fade out), a 3×3 mesh of k-points shifted from Γ by 0.5 and 0.5 of a step, Gaussian smearing of 0.2 eV and a dipole correction. Structures were converged on r²SCAN+rVV10's own forces, to 0.03 eV/Å unless a doubt says otherwise, by our optimiser, in which a learned potential only chooses the next point. Each energy is then a single point with a search for lower electronic states, magnetic ones included. The values in rev-vdW-DF2 and RPBE are such single points on r²SCAN+rVV10's structures, and not those methods' own minima or saddles. RPBE has no dispersion term, so can put a state that dispersion binds, as it does a large adsorbed molecule, far too high.", "search": "Paths were searched with the potential PET-MAD (PET-MAD-S 1.6, learned from r²SCAN without spin), with D3(BJ) added. From 12 choices of reacting atoms it relaxed 195 poses with the bonds half made, tried to climb from 32 of them to saddles, and drove the bonds from 20 other starts, and found 30 paths, repeats included. The choices were of these sorts: towards a Ru atom bonded to nine Ru and one W; towards a Ru atom bonded to nine Ru; towards a Ru atom bonded to one F, nine Ru and one W; towards a Ru atom bonded to one F and nine Ru. A second learned potential made 156 further searches for saddles. 3 of the lowest paths were then tried in DFT. The record gives one that runs downhill from the gas if there is one, and otherwise the lowest, preferring those without side reactions. Each saddle has a negative curvature in DFT, and was followed down on both sides. A lower path, or another reaction altogether, may exist.", "zero_point_terms": "They are harmonic, from the vibrations of 8 atoms at and around the reacting bonds, with all the others held. Each is for r²SCAN+rVV10's own states, and needn't suit a method whose value is between others.", "warnings": "The optimiser's points go through the program's interface for dynamics, which can warn of a trajectory's energy whenever the search jumps to an unrelated structure. A real change of electronic state at a given structure shows against its single point, and is then listed as a doubt."}, "known_errors": ["This sort of step hasn't been checked against measurements. Where 17 of our saddles' energies from the gas were set against experiments, mostly for small molecules on silicon and metals, r²SCAN+rVV10 was off by 0.38 eV on average (70% of their mean size), and too low in 16. On the same structures the error was 0.30 eV (55%) in rev-vdW-DF2, 0.28 eV (51%) in RPBE.", "In 97 random steps of this kind, searched with one potential, a second search with twice the tries found a path more than 0.1 eV lower, or one with no barrier, in 16, where barriers averaged 0.9 eV. Three slower ones hadn't ended, and neither search can find a mechanism that wasn't among its routes.", "On our structures, mostly of non-metals, VASP's single points repeated 133 of r²SCAN+rVV10's barriers to 0.008 eV on average (1% of their mean size), and 159 reaction energies to 0.012 eV (1%). A finer k-mesh moved such values by under 0.01 eV on average (under 1%), and by 0.17 eV at most.", "Energies are electronic ones, extrapolated to no smearing, with no zero-point, thermal or entropy terms and no spin–orbit coupling. They hold for this slab and coverage, and the slab's size wasn't varied for this case."], "reacting_bonds": {"site_and_mechanism": "towards a Ru atom bonded to nine Ru and one W (as the search began, since a pair that it drew together doesn't meet on the path)", "bonds_to_break": ["W65–F70"], "pairs_that_the_search_drew_together": ["F70–Ru51"]}, "outcome": "One saddle was found on the path.", "values": [{"quantity": "barrier", "definition": "The energy of the saddle less that of the surface before the step.", "eV": {"r²SCAN+rVV10": 0.22, "rev-vdW-DF2": 0.14, "RPBE": -0.06}, "agreement": "The slab's 2 methods with dispersion span 0.08 eV, or 36% of r²SCAN+rVV10's value. RPBE, without dispersion, has the opposite sign to r²SCAN+rVV10.", "zero_point_term_to_add_eV": {"r²SCAN+rVV10": -0.01}}, {"quantity": "reverse barrier", "definition": "The energy of the saddle less that of the path's end.", "eV": {"r²SCAN+rVV10": 0.39, "rev-vdW-DF2": 0.37, "RPBE": 0.42}, "agreement": "The slab's 2 methods with dispersion span 0.02 eV, or 5% of r²SCAN+rVV10's value.", "zero_point_term_to_add_eV": {"r²SCAN+rVV10": 0.01}}, {"quantity": "largest rise", "definition": "Each method's own largest rise from one state to a later one, between the reactants and the products, among the states that it calculated. In r²SCAN+rVV10 it's from the surface before the step to the saddle.", "eV": {"r²SCAN+rVV10": 0.22, "rev-vdW-DF2": 0.14, "RPBE": 0.0}, "agreement": "The slab's 2 methods with dispersion span 0.08 eV, or 36% of r²SCAN+rVV10's value.", "zero_point_term_to_add_eV": {"r²SCAN+rVV10": -0.01}}, {"quantity": "reaction energy", "definition": "The energy of the path's end less that of the surface before the step. It's negative where the step releases energy. The product is the minimum in which this path ends, and may not be the lowest.", "eV": {"r²SCAN+rVV10": -0.17, "rev-vdW-DF2": -0.23, "RPBE": -0.48}, "agreement": "The slab's 2 methods with dispersion agree on the sign, and span 0.06 eV, or 35% of r²SCAN+rVV10's value. RPBE, without dispersion, has the same sign as r²SCAN+rVV10.", "zero_point_term_to_add_eV": {"r²SCAN+rVV10": -0.02}}], "rate_constants": {"about": "log₁₀ of rates in s⁻¹ over one saddle at one site, by harmonic transition-state theory. Each takes its method's energies, and r²SCAN+rVV10's quantum vibrations of the atoms that the zero-point terms cover, with those under 50 cm⁻¹ raised to that. The spread is that of the methods with dispersion. It isn't the whole error, since tunnelling, other paths, anharmonic motion and the other atoms' entropy are left out. None is given where a barrier is too low for the theory, or from a molecule that the method binds by under 3kT. They haven't been checked against measurements, and aren't rates of growth or etching.", "tables": [{"of": "From the surface before the step over the saddle.", "rates": [{"celsius": 100, "log10_per_second": {"r²SCAN+rVV10": 10.1, "rev-vdW-DF2": 11.2, "RPBE": null}, "spread_in_decades": 1.1}, {"celsius": 200, "log10_per_second": {"r²SCAN+rVV10": 10.7, "rev-vdW-DF2": 11.6, "RPBE": null}, "spread_in_decades": 0.9}, {"celsius": 300, "log10_per_second": {"r²SCAN+rVV10": 11.2, "rev-vdW-DF2": 11.9, "RPBE": null}, "spread_in_decades": 0.7}, {"celsius": 400, "log10_per_second": {"r²SCAN+rVV10": 11.5, "rev-vdW-DF2": 12.1, "RPBE": null}, "spread_in_decades": 0.6}]}, {"of": "Backwards from the path's end over the saddle.", "rates": [{"celsius": 100, "log10_per_second": {"r²SCAN+rVV10": 6.7, "rev-vdW-DF2": 7.0, "RPBE": 6.2}, "spread_in_decades": 0.3}, {"celsius": 200, "log10_per_second": {"r²SCAN+rVV10": 7.8, "rev-vdW-DF2": 8.0, "RPBE": 7.5}, "spread_in_decades": 0.2}, {"celsius": 300, "log10_per_second": {"r²SCAN+rVV10": 8.6, "rev-vdW-DF2": 8.7, "RPBE": 8.3}, "spread_in_decades": 0.1}, {"celsius": 400, "log10_per_second": {"r²SCAN+rVV10": 9.1, "rev-vdW-DF2": 9.2, "RPBE": 8.8}, "spread_in_decades": 0.1}]}]}, "notes": ["A separate search over sites and conformers found no product of this equation alone that lies more than 0.05 eV below this path's."], "states": {"about": "All of these are r²SCAN+rVV10's, unless a key names another method. An atom's number is its place in the cell, and a bonded neighbour is any atom within about 1.3 times the sum of the covalent radii, which at a saddle can be a mere contact. Energies count from the surface before the step, with any arriving gas far away. An imaginary wavenumber is from DFT's curvature along a direction that the optimiser's model gave, so its size is a lower limit. A d band's centre is taken from 10 eV below the Fermi level to 5 eV above. The dipole is the whole cell's, and is positive where its positive end is on top.", "in_order": [{"state": "the surface before the step", "is": "a minimum", "energy_eV": 0.0, "lengths_Å": {"W65–F70": 1.97, "F70–Ru51": 3.39}, "bonded_neighbours_Å": {"Ru51": "W65 2.30, 9 Ru at 2.60 to 2.80", "W65": "F67 1.85, F70 1.97, F68 1.98, F69 2.02, F71 2.04, Ru51 2.30, Ru55 3.10, Ru56 3.11", "F70": "W65 1.97, Ru56 2.21"}, "bader_charges_e": {"Ru51": -0.2, "W65": 2.43, "F70": -0.66}, "work_function_eV": 5.59, "d_band_centres_from_the_fermi_level_eV": {"Ru51": -1.91, "W65": -0.42}, "dipole_e_Å": -0.26}, {"state": "the path's start", "is": "a minimum", "energy_eV": 0.0, "lengths_Å": {"W65–F70": 2.03, "F70–Ru51": 2.92}, "other_bonds_since_the_reactants": "Ru62–F67 formed, and Ru52–F71 parted"}, {"state": "the saddle", "is": "a saddle", "energy_eV": 0.22, "lengths_Å": {"W65–F70": 2.7, "F70–Ru51": 3.19}, "imaginary_wavenumber_per_cm": 118, "bonded_neighbours_Å": {"Ru51": "W65 2.29, 9 Ru at 2.64 to 2.78", "W65": "F71 1.84, F67 1.87, F68 1.93, F69 1.98, Ru51 2.29, Ru55 3.20, Ru50 3.21", "F70": "Ru56 1.97"}, "bader_charges_e": {"Ru51": -0.26, "W65": 2.41, "F70": -0.66}, "work_function_eV": 5.61, "dipole_e_Å": -0.26, "other_bonds_since_the_reactants": "Ru52–F71 parted"}, {"state": "the path's end", "is": "a minimum", "energy_eV": -0.17, "lengths_Å": {"W65–F70": 4.33, "F70–Ru51": 4.4}, "bonded_neighbours_Å": {"Ru51": "W65 2.28, 9 Ru at 2.64 to 2.78", "W65": "F71 1.85, F67 1.85, F69 1.93, F68 1.95, Ru51 2.28, Ru55 3.16, Ru50 3.20", "F70": "Ru57 2.22, Ru56 2.24, Ru53 2.26"}, "bader_charges_e": {"Ru51": -0.29, "W65": 2.37, "F70": -0.66}, "work_function_eV": 5.46, "dipole_e_Å": -0.18, "other_bonds_since_the_reactants": "Ru53–F70 and Ru57–F70 formed, and Ru52–F71 parted"}]}, "structures": {"about": "Positions in Å of the reacting groups and the atoms that hold them, with the vacuum along +z. The slab is periodic in its plane, so two bonded atoms may be printed a cell apart. The minima and saddles are r²SCAN+rVV10's.", "the path's start": "Ru51 -1.39 5.48 12.32; Ru53 -1.36 10.13 12.30; Ru56 -0.03 7.80 12.36; Ru57 1.34 10.14 12.31; W65 -0.80 5.16 14.51; F70 -0.41 7.15 14.50", "the saddle": "Ru51 -1.40 5.47 12.46; Ru53 -1.37 10.14 12.29; Ru56 -0.01 7.80 12.31; Ru57 1.36 10.15 12.29; W65 -0.80 5.13 14.64; F70 0.01 7.68 14.28", "the path's end": "Ru51 -1.39 5.46 12.46; Ru53 -1.34 10.12 12.30; Ru56 -0.01 7.83 12.30; Ru57 1.33 10.12 12.30; W65 -0.76 5.16 14.63; F70 0.02 9.36 13.94"}, "run_times": ["search for the lowest product with the learned potential PET-MAD and D3(BJ), 2 runs (71 atoms): 310 to 316 s each on 16 vCPUs (Intel Xeon).", "first guesses at the step's saddles with the learned potential PET-MAD and D3(BJ), 2 runs (71 atoms): 193 to 375 s each on 16 vCPUs (AMD EPYC, Intel Xeon).", "relaxations with a learned potential, and not DFT, 2 runs (71 atoms): 16 to 62 s each on one shared H100.", "checks of the proposed structures with the learned potential PET-MAD and D3(BJ), 3 runs (71 atoms): 22 to 49 s each on 8 vCPUs (AMD EPYC, Intel Xeon).", "r²SCAN+rVV10 relaxation in our DFT code, with the learned potential PET-MAD choosing the steps, 10 runs (64 to 71 atoms): 160 to 471 s each on 16 vCPUs (AMD EPYC, Intel Xeon).", "r²SCAN+rVV10 single point in our DFT code, with a search for lower electronic states, 13 runs (64 to 71 atoms): 845 to 2,942 s each on 16 vCPUs (AMD EPYC, Intel Xeon, Intel Xeon 6975P-C).", "r²SCAN+rVV10 relaxation of a molecule in our DFT code, with the learned potential PET-MAD choosing the steps (7 atoms): 19 s on 8 vCPUs (AMD EPYC).", "r²SCAN+rVV10 single point of a molecule in our DFT code, with a search for lower electronic states (7 atoms): 31 s on 8 vCPUs (AMD EPYC).", "search for the step's paths with the learned potential PET-MAD and D3(BJ) (71 atoms): 2,144 s on 16 vCPUs (AMD EPYC).", "searches for saddles and their ends with a learned potential, and not DFT, 3 runs (71 atoms): 16 to 91 s each on one shared H100.", "turning groups about their bonds, with no energies: 1 s on 4 vCPUs (AMD EPYC).", "r²SCAN+rVV10 search for saddles and their ends in our DFT code, with the learned potential PET-MAD choosing the steps (71 atoms): 27,390 s on 16 vCPUs (AMD EPYC 9755).", "rev-vdW-DF2 single point in our DFT code, with a search for lower electronic states (71 atoms): 661 s on 16 vCPUs (AMD EPYC 9755).", "RPBE single point in our DFT code, with a search for lower electronic states (71 atoms): 670 s on 16 vCPUs (Intel Xeon).", "rev-vdW-DF2 single points on 2 structures in our DFT code, with a search for lower electronic states (71 atoms): 558 s on 16 vCPUs (AMD EPYC).", "RPBE single points on 2 structures in our DFT code, with a search for lower electronic states (71 atoms): 742 s on 16 vCPUs (AMD EPYC).", "r²SCAN+rVV10 force constants by finite differences in our DFT code, 3 runs (71 atoms): 1,389 to 3,321 s each on 16 vCPUs (AMD EPYC, Intel Xeon)."]}